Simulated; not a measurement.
{"step": "CH3C(CH2)(CH3)N* → CH3C(CH2)CH3* + N*", "face": "Mo(110)", "about": "Part of a network of reactions for the thermal atomic layer deposition of Mo on itself. The slab was cut from the crystal at rev-vdW-DF2's lattice (a = 3.149 Å), and is 6.7 Å thick, with its lowest 50% of atoms held. In rev-vdW-DF2's tests of this slab with Cl, CO and an adatom, a finer k-mesh than the energies' moved an energy of adsorption by up to 0.03 eV (1.5%), a wider cell (where the site was the same) by 0.02 eV (0.8%), and more held layers by 0.02 eV (0.9%), where the percentages are of those energies' mean size. ", "method": "Plane-wave PAW DFT in our DFT code. rev-vdW-DF2 made the structures and vibrations, from starts that learned potentials proposed, and r²SCAN+rVV10, optB88-vdW and RPBE are single points on those structures. optB88-vdW is close kin to rev-vdW-DF2, so their agreement shows little, and RPBE has no dispersion, so it binds large fragments too weakly. A star marks what is adsorbed. Each fragment is alone in its cell on a clean face, where a film that grows is crowded and rough. Energies are electronic, with no zero-point energy unless they say so. The slab is Mo64, with its lowest 32 atoms held, in a cell of 1.12 nm² by 25 Å, with a dipole correction. Its k-mesh is 2×2 shifted for structures and 3×3 for energies, which are extrapolated from a Gaussian smearing of 0.2 eV. Each energy had a search for lower electronic states. rev-vdW-DF2's also tested for a magnet, and the other methods have spin only where it found one. Wavenumbers are with the slab held still, so by the reduced mass the stretch of a bond to one of its atoms is too low, by up to about half where that atom is much the lighter. Reactants and products are each at their lowest found, and apart, from runs that aren't among those timed here. Atoms count as bonded within 1.22 times the sum of their covalent radii plus 0.1 Å, and hollows of different stacking aren't told apart.", "search": "The learned potential PET-MAD began 18 scans and 40 guesses with the bonds half made, and refined the lowest, which it also tried at 24 other places. Another learned potential climbed from 32 copies of the lowest tops. DFT tried 3 of the lowest paths, and a lower one may exist. Moves between sites and conformers are taken to be faster than the step. One calculator jumped between all these structures, which is the likely cause of any warning on its trajectory's energy.", "known_errors": ["Against 15 barriers of small molecules on Ru, Rh, Ir and NiAl, derived from measurements (three are those of functionals that match molecular beams, one of them RPBE), the mean absolute error was 0.41 eV (46% of the mean size) in rev-vdW-DF2, 0.50 (55%) in r²SCAN+rVV10, 0.35 (39%) in optB88-vdW and 0.16 (18%) in RPBE. On average rev-vdW-DF2 put the 7 from the gas 0.56 eV (77%) too low, the 5 splittings on the surface 0.29 eV (31%) too low and the 3 recombinations 0.28 eV (22%) too high. In rev-vdW-DF2, 29 differences between them of over 0.2 eV (0.87 on average) were 58% off, and 86% had the right sign. So rev-vdW-DF2 missed our pass mark (0.2 eV and 25%, with differences under 50% off and 85% right in sign). RPBE met it. Trends between faces are barely tested. No measured case had a halogen, a precursor or a large ligand, or was on Mo or a silicide.", "A random 162 steps were searched again on PET-MAD alone, about three times as hard and from another seed. In rev-vdW-DF2 its top was over 0.1 eV lower (about 14% of a typical barrier) in 24, and that much higher in 11. Only 10 of the lower ones were converged saddles that lead to the products, and those were at most 0.5 eV lower.", "As a test of the program alone, VASP made r²SCAN+rVV10 single points on the same structures for 1099 steps of smaller fragments without spin. Its barriers differed from our DFT code's by a mean 0.004 eV (0.6% of their mean size), and by at most 0.03."], "outcome": "The top is a saddle that was converged on DFT's forces, with a negative curvature along its mode. DFT relaxations from its two sides gave the structures before and after it. Those could stop at 0.05 eV/Å, so either may be a shelf and no true minimum.", "top_above_the_reactants_eV": {"rev-vdW-DF2": 0.66, "r²SCAN+rVV10": 0.67, "optB88-vdW": 0.67, "RPBE": 0.68, "range": "0.02 eV, 3% of their mean size (0.01 eV without RPBE)"}, "reaction_energy_eV": {"rev-vdW-DF2": -0.36, "r²SCAN+rVV10": -0.44, "optB88-vdW": -0.36, "RPBE": -0.37, "range": "0.08 eV, 21% of their mean size (0.08 eV without RPBE)", "signs": "agree"}, "rates": {"about": "By transition-state theory, at kT/h over the highest in free energy of the top and the two sides, with no tunnelling, diffusion or count of equivalent paths. Where two fragments meet, a constant is per site, and is to be multiplied by both coverages. The adsorbate's atoms vibrate harmonically on a rigid slab, with imaginary modes and those under 50 cm⁻¹ raised to that, which understates the entropy of what is loosely bound.", "°C": [200, 300, 400], "forward": {"rev-vdW-DF2_zero_point_change_to_the_top_eV": -0.08, "rev-vdW-DF2_prefactor_over_the_top_at_300_°C_per_s": "1.4e+13", "log10_rate_constant_per_s": {"rev-vdW-DF2": [6.8, 8.0, 8.8], "r²SCAN+rVV10": [6.7, 7.9, 8.7], "optB88-vdW": [6.8, 7.9, 8.8], "RPBE": [6.7, 7.8, 8.7], "range": [0.1, 0.2, 0.1], "range_without_RPBE": [0.1, 0.1, 0.1]}}, "backward": {"rev-vdW-DF2_zero_point_change_to_the_top_eV": 0.02, "rev-vdW-DF2_prefactor_over_the_top_at_300_°C_per_s": "6.1e+12", "log10_rate_constant_per_s": {"rev-vdW-DF2": [1.5, 3.5, 4.9], "r²SCAN+rVV10": [0.7, 2.8, 4.3], "optB88-vdW": [1.6, 3.6, 5.0], "RPBE": [1.4, 3.4, 4.8], "range": [0.9, 0.8, 0.7], "range_without_RPBE": [0.9, 0.8, 0.7]}}}, "in_rev-vdW-DF2": {"apart": {"CH3C(CH2)(CH3)N*": "C to 2 Mo; H to 1 Mo; N to 3 Mo", "CH3C(CH2)CH3*": "C to 3 Mo; H to 1 Mo; C to 1 Mo", "N*": "N to 3 Mo"}, "along_the_path": {"before": {"eV_against_the_top_on_the_structures_mesh": -0.4, "parting_C4–N13_Å": 1.52, "bonded": "C to 3 Mo; C to 1 Mo; N to 3 Mo"}, "top": {"eV_against_the_top_on_the_structures_mesh": 0.0, "parting_C4–N13_Å": 2.0, "bonded": "C to 3 Mo; C to 1 Mo; N to 3 Mo"}, "after": {"eV_against_the_top_on_the_structures_mesh": -0.78, "parting_C4–N13_Å": 3.02, "bonded": "C to 3 Mo; H to 1 Mo (×2); C to 1 Mo; N to 4 Mo"}}, "at_the_top": {"bonds_to_the_slab_Å": {"C1–Mo(s)": [2.25, 2.59, 2.59], "C4–Mo(s)": [2.62], "N13–Mo(s)": [2.03, 2.04, 2.09]}, "own_bonds_Å": {"C1–C4": 1.49, "C4–C5": 1.5, "C4–C9": 1.5}, "bader_charge_e": -1.34, "bader_charges_e": {"C1": -0.38, "C4": 0.08, "C5": 0.04, "C9": 0.04, "N13": -1.15}, "work_function_eV": {"clean": 4.84, "with_it": 4.11}, "d_band_centre_of_the_bonded_atoms_when_clean_eV": -0.21, "largest_move_of_a_slab_atom_Å": 0.12, "wavenumbers_cm-1": "383i 80 129 137 191 213 239 242 347 386 428 461 500 540 663 772 903 941 972 1016 1040 1091 1192 1249 1280 1338 1351 1400 1407 1417 1425 2626 2665 2898 2899 2954 2955 3024 3027", "structure_Å": "C1 0.00 0.00 1.89; H2 -0.02 -1.10 2.16; H3 1.02 0.39 2.16; C4 -1.07 0.76 2.59; C5 -2.09 -0.08 3.31; H6 -1.61 -0.54 4.19; H7 -2.47 -0.90 2.67; H8 -2.94 0.53 3.64; C9 -0.62 2.00 3.31; H10 0.02 2.62 2.67; H11 -1.48 2.60 3.64; H12 -0.03 1.70 4.19; N13 -2.31 1.63 1.28; Mo(s) 1.69 0.70 0.05; Mo(s) -0.09 -1.82 0.05; Mo(s) -0.97 0.69 -0.03; Mo(s) -3.72 0.77 0.10; Mo(s) -1.96 3.25 0.10"}}, "run_times": ["a search for a fragment's poses with the learned potential PET-MAD (77 atoms): 171 s on 16 vCPUs (AMD EPYC).", "a search for a step's saddles with the learned potential PET-MAD (77 atoms): 762 s on 16 vCPUs (AMD EPYC).", "rev-vdW-DF2 search for a saddle and its ends in our DFT code, with the learned potential PET-MAD choosing the steps (77 atoms): 519 s on 16 vCPUs (AMD EPYC).", "rev-vdW-DF2 relaxation of a slab in our DFT code (64 atoms): 29 s on 16 vCPUs (AMD EPYC).", "rev-vdW-DF2 single point on a slab in our DFT code, with a search for lower electronic states, 3 runs (64 to 77 atoms): 20 to 281 s each on 16 vCPUs (AMD EPYC).", "r²SCAN+rVV10 single point on a slab in our DFT code, with a search for lower electronic states, 2 runs (64 to 77 atoms): 135 to 166 s each on 16 vCPUs (AMD EPYC).", "optB88-vdW single point on a slab in our DFT code, with a search for lower electronic states, 2 runs (64 to 77 atoms): 41 to 59 s each on 16 vCPUs (AMD EPYC).", "RPBE single point on a slab in our DFT code, with a search for lower electronic states, 2 runs (64 to 77 atoms): 37 to 45 s each on 16 vCPUs (AMD EPYC).", "searches for saddles and their ends with a learned potential, and not DFT (77 atoms): 15 s on one shared H100.", "rev-vdW-DF2 force constants of an adsorbate by finite differences in our DFT code, 3 runs (77 atoms): 310 to 453 s each on 16 vCPUs (AMD EPYC)."]}